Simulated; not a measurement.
{"formula": "Sb2AsS2", "space_group": "C2/m", "property": "band gap", "method": {"name": "HSE06, without phonons or spin–orbit coupling, but for the values that name the coupling", "program": "dft"}, "notes": ["HSE06's band edges were sought on its k-mesh, at points where the ground state's bands lie at or near their edges, and where its own levels pointed to a narrower gap. So a place that symmetry doesn't fix is usually taken from those bands, and is only rough.", "The change that spin–orbit coupling makes to the gap is from HSE06 made self-consistent with it.", "In our tests on 16 gaps under 4 eV, HSE06 with the coupling was 0.2 eV narrower than measured on average, and it can be 1 eV narrower in an ionic crystal.", "Coordinates of k are in the reciprocal axes of the conventional cell."], "values": {"band_gap_eV": 0.64, "gap_type": "indirect", "valence_top_at": "zone-boundary point k = (1, 0, −1)", "conduction_bottom_at": "zone-boundary point k = (1, 0, −0.5)", "least_direct_gap_eV": 0.84, "least_direct_gap_at": "near k = (0.96, 0, −0.06)", "band_gap_with_spin_orbit_eV": 0.59, "least_direct_gap_with_spin_orbit_eV": 0.73}, "structure": {"cell": {"a": 10.886, "b": 3.95, "c": 12.747, "beta": 116.44}, "sites": [["Sb", "4i", 0.0499, 0, 0.3301], ["Sb", "4i", 0.1909, 0, 0.1011], ["As", "4i", 0.3949, 0, 0.5117], ["S", "4i", 0.2037, 0, 0.7369], ["S", "4i", 0.3996, 0, 0.0747]], "relaxed_in": "r²SCAN+rVV10", "starting_structure": "a measured one from the Crystallography Open Database"}, "ground_state": {"method": "r²SCAN+rVV10", "program": "dft", "energy_above_hull_meV_per_atom": 0, "band_gap_eV": 0.35, "band_gap_with_spin_orbit_eV": 0.32, "magnetic_order": "none"}, "notes_on_the_results": {"notes": ["At their nearest, the two edges' k-points lie 0.28 Å⁻¹ apart."], "on_the_method": {"known_error": "In our tests on 27 semiconductors to which it gave under 1 eV, HSE06 missed the measured gap by 0.2 eV on average."}}, "run_times": {"this_property": ["HSE06 single point with band energies, 2 runs (10 atoms, bands at 3 k-points): 45 s (25 k-points) and 39 min (100 k-points) on 16 vCPUs.", "HSE06+SOC single point with band energies (10 atoms, 25 k-points, bands at 3 k-points): 3.7 min on 16 vCPUs (AMD EPYC).", "Together these used 12 vCPU-hours."]}}